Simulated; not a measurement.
{"step": "SiCl3F* → SiCl3* + F*", "face": "C54-TiSi₂(111)", "about": "Part of a network of reactions for the thermal atomic layer deposition of TiSi2 on itself. The slab was cut from the crystal at rev-vdW-DF2's lattice (a = 4.805, b = 8.267, c = 8.541 Å), and is 6.9 Å thick, with its lowest 42% of atoms held and Si outermost. In rev-vdW-DF2 it had the lowest surface energy of 26 endings of 9 low-index faces that aren't polar, each in its smallest cell, at chemical potentials midway between those of the film's equilibria with its two neighbouring solids. In rev-vdW-DF2's tests of this slab with Cl, CO and an adatom, a finer k-mesh than the energies' moved an energy of adsorption by up to 0.01 eV (1.1%), a wider cell (where the site was the same) by 0.006 eV (0.5%), and more held layers by 0.04 eV (3.5%), where the percentages are of those energies' mean size. The film is taken to be this form of the crystal, though it may grow in another, or be amorphous.", "method": "Plane-wave PAW DFT in our DFT code. rev-vdW-DF2 made the structures and vibrations, from starts that learned potentials proposed, and r²SCAN+rVV10, optB88-vdW and RPBE are single points on those structures. optB88-vdW is close kin to rev-vdW-DF2, so their agreement shows little, and RPBE has no dispersion, so it binds large fragments too weakly. A star marks what is adsorbed. Each fragment is alone in its cell on a clean face, where a film that grows is crowded and rough. Energies are electronic, with no zero-point energy unless they say so. The slab is Ti24Si48, with its lowest 30 atoms held, in a cell of 1.36 nm² by 25 Å, with a dipole correction. Its k-mesh is 2×2 shifted for structures and 3×3 for energies, which are extrapolated from a Gaussian smearing of 0.2 eV. Each energy had a search for lower electronic states. rev-vdW-DF2's also tested for a magnet, and the other methods have spin only where it found one. Wavenumbers are with the slab held still, so by the reduced mass the stretch of a bond to one of its atoms is too low, by up to about half where that atom is much the lighter. Reactants and products are each at their lowest found, and apart, from runs that aren't among those timed here. For a metal complex that any cycle doses, a whole silane, H2, O2, O3 and N2O, that is only among the forms in which it lands from the gas. Free molecules and solids were relaxed in rev-vdW-DF2 too, in cells and meshes of their own, and each method has one cutoff for them and the slab. Atoms count as bonded within 1.22 times the sum of their covalent radii plus 0.1 Å, and hollows of different stacking aren't told apart.", "search": "The learned potential PET-MAD began 18 scans and 40 guesses with the bonds half made, and refined the lowest. Another learned potential climbed from 32 copies of the lowest tops. DFT tried 2 of the lowest paths, and a lower one may exist. Moves between sites and conformers are taken to be faster than the step. One calculator jumped between all these structures, which is the likely cause of any warning on its trajectory's energy.", "known_errors": ["Against 15 barriers of small molecules on Ru, Rh, Ir and NiAl, derived from measurements (three are those of functionals that match molecular beams, one of them RPBE), the mean absolute error was 0.41 eV (46% of the mean size) in rev-vdW-DF2, 0.50 (55%) in r²SCAN+rVV10, 0.35 (39%) in optB88-vdW and 0.16 (18%) in RPBE. On average rev-vdW-DF2 put the 7 from the gas 0.56 eV (77%) too low, the 5 splittings on the surface 0.29 eV (31%) too low and the 3 recombinations 0.28 eV (22%) too high. In rev-vdW-DF2, 29 differences between them of over 0.2 eV (0.87 on average) were 58% off, and 86% had the right sign. So rev-vdW-DF2 missed our pass mark (0.2 eV and 25%, with differences under 50% off and 85% right in sign). RPBE met it. Trends between faces are barely tested. No measured case had a halogen, a precursor or a large ligand, or was on Mo or a silicide.", "A random 162 steps were searched again on PET-MAD alone, about three times as hard and from another seed. In rev-vdW-DF2 its top was over 0.1 eV lower (about 14% of a typical barrier) in 24, and that much higher in 11. Only 10 of the lower ones were converged saddles that lead to the products, and those were at most 0.5 eV lower.", "As a test of the program alone, VASP made r²SCAN+rVV10 single points on the same structures for 1099 steps of smaller fragments without spin. Its barriers differed from our DFT code's by a mean 0.004 eV (0.6% of their mean size), and by at most 0.03."], "outcome": "The top is a saddle that was converged on DFT's forces, with a negative curvature along its mode. DFT relaxations from its two sides gave the structures before and after it. Those could stop at 0.05 eV/Å, so either may be a shelf and no true minimum. It's the highest point of a path of several stages, not all of which DFT followed. The reactants are still whole on both sides of this saddle, so it only changes how they're bound. A further search went on from there towards the products, and its top lies 0.13 eV lower in rev-vdW-DF2.", "top_above_the_reactants_eV": {"rev-vdW-DF2": 0.76, "r²SCAN+rVV10": 0.84, "optB88-vdW": 0.78, "RPBE": 1.0, "range": "0.24 eV, 28% of their mean size (0.08 eV without RPBE)"}, "top_above_the_free_molecule_eV": {"rev-vdW-DF2": 0.39, "r²SCAN+rVV10": 0.46, "optB88-vdW": 0.31, "RPBE": 1.2, "range": "0.89 eV, 151% of their mean size (0.15 eV without RPBE)", "signs": "agree"}, "reaction_energy_eV": {"rev-vdW-DF2": -0.38, "r²SCAN+rVV10": -0.2, "optB88-vdW": -0.32, "RPBE": -0.08, "range": "0.30 eV, 122% of their mean size (0.18 eV without RPBE)", "signs": "agree"}, "rates": {"about": "By transition-state theory, at kT/h over the highest in free energy of the top and the two sides, with no tunnelling, diffusion or count of equivalent paths. Where two fragments meet, a constant is per site, and is to be multiplied by both coverages. The adsorbate's atoms vibrate harmonically on a rigid slab, with imaginary modes and those under 50 cm⁻¹ raised to that, which understates the entropy of what is loosely bound.", "°C": [200, 300, 400], "forward": {"rev-vdW-DF2_zero_point_change_to_the_top_eV": -0.03, "rev-vdW-DF2_prefactor_over_the_top_at_300_°C_per_s": "7.9e+11", "log10_rate_constant_per_s": {"rev-vdW-DF2": [4.2, 5.6, 6.5], "r²SCAN+rVV10": [3.3, 4.9, 5.9], "optB88-vdW": [3.9, 5.3, 6.3], "RPBE": [1.6, 3.4, 4.7], "range": [2.6, 2.2, 1.8], "range_without_RPBE": [0.9, 0.7, 0.6]}}, "backward": {"rev-vdW-DF2_zero_point_change_to_the_top_eV": 0.01, "rev-vdW-DF2_prefactor_over_the_top_at_300_°C_per_s": "1.1e+12", "log10_rate_constant_per_s": {"rev-vdW-DF2": [-0.1, 2.0, 3.5], "r²SCAN+rVV10": [1.0, 2.9, 4.3], "optB88-vdW": [0.2, 2.3, 3.7], "RPBE": [0.5, 2.5, 3.9], "range": [1.1, 0.9, 0.8], "range_without_RPBE": [1.1, 0.9, 0.8]}}, "from_the_gas": {"about": "Of an ideal gas that is trapped at every collision, and then either leaves or takes this step, on 15 sites a nm².", "collisions_per_site_and_s_at_10_Pa": [6500.0, 5900.0, 5500.0], "log10_chance_per_collision": {"rev-vdW-DF2": [-8.6, -7.7, -7.0], "r²SCAN+rVV10": [-9.4, -8.3, -7.6], "optB88-vdW": [-7.7, -7.0, -6.4], "RPBE": [-17.3, -14.9, -13.2], "range": [9.6, 7.9, 6.8], "range_without_RPBE": [1.7, 1.3, 1.2]}}}, "in_rev-vdW-DF2": {"apart": {"SiCl3F*": "no bond to the slab", "SiCl3*": "Si to 1 Si and 1 Ti", "F*": "F to 1 Si"}, "along_the_path": {"before": {"eV_against_the_top_on_the_structures_mesh": -0.68, "parting_F1–Si2_Å": 1.59, "bonded": "no bond to the slab"}, "top": {"eV_against_the_top_on_the_structures_mesh": 0.0, "parting_F1–Si2_Å": 1.71, "bonded": "F to 1 Ti; Si to 1 Si"}, "after": {"eV_against_the_top_on_the_structures_mesh": -0.14, "parting_F1–Si2_Å": 1.85, "bonded": "F to 1 Ti; Si to 1 Si"}}, "at_the_top": {"bonds_to_the_slab_Å": {"F1–Ti(s)": [2.29], "Si2–Si(s)": [2.54]}, "own_bonds_Å": {"F1–Si2": 1.71, "Si2–Cl3": 2.09, "Si2–Cl4": 2.07, "Si2–Cl5": 2.16}, "bader_charge_e": -0.46, "bader_charges_e": {"F1": -0.89, "Si2": 2.56, "Cl3": -0.72, "Cl4": -0.73, "Cl5": -0.68}, "work_function_eV": {"clean": 4.68, "with_it": 5.38}, "d_band_centre_of_the_bonded_atoms_when_clean_eV": 1.13, "largest_move_of_a_slab_atom_Å": 0.25, "wavenumbers_cm-1": "42i 18 39 53 81 90 142 163 210 229 304 372 469 526 583", "structure_Å": "F1 0.00 0.00 1.39; Si2 -0.99 -1.03 2.34; Cl3 0.29 -0.77 3.97; Cl4 -2.68 0.09 2.78; Cl5 -1.40 -3.11 2.78; Ti(s) -0.11 -0.01 -0.90; Si(s) -1.73 -1.89 0.07"}}, "notes": ["SiCl3F* is taken as it lands from the gas, with no full bond from its Si to the slab. A form with one may be much lower, and may be the one in which it lands on another face.", "In RPBE the reactant lies above the free molecule at this structure, so that method's rates here mean little."], "run_times": ["a search for a fragment's poses with the learned potential PET-MAD (77 atoms): 349 s on 16 vCPUs (AMD EPYC).", "a search for a step's saddles with the learned potential PET-MAD, 2 runs (77 atoms): 1,017 to 1,585 s each on 16 vCPUs (AMD EPYC).", "rev-vdW-DF2 search for a saddle and its ends in our DFT code, with the learned potential PET-MAD choosing the steps, 3 runs (77 atoms): 288 to 914 s each on 16 vCPUs (AMD EPYC).", "rev-vdW-DF2 relaxation of a slab in our DFT code (72 atoms): 25 s on 16 vCPUs (AMD EPYC).", "rev-vdW-DF2 single point on a slab in our DFT code, with a search for lower electronic states, 3 runs (72 to 77 atoms): 14 to 272 s each on 16 vCPUs (AMD EPYC).", "r²SCAN+rVV10 single point on a slab in our DFT code, with a search for lower electronic states, 2 runs (72 to 77 atoms): 85 to 143 s each on 16 vCPUs (AMD EPYC).", "optB88-vdW single point on a slab in our DFT code, with a search for lower electronic states, 2 runs (72 to 77 atoms): 27 to 51 s each on 16 vCPUs (AMD EPYC).", "RPBE single point on a slab in our DFT code, with a search for lower electronic states, 2 runs (72 to 77 atoms): 19 to 47 s each on 16 vCPUs (AMD EPYC).", "searches for saddles and their ends with a learned potential, and not DFT (77 atoms): 21 s on one shared H100.", "rev-vdW-DF2 force constants of an adsorbate by finite differences in our DFT code (77 atoms): 455 s on 16 vCPUs (AMD EPYC)."]}